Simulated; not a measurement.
{"material": "amorphous Zr₀.₇Tm₀.₃O₁.₈₅ on 4H-SiC", "family": "amorphous insulators on GaN and silicon carbide", "design": {"channel": "4H-SiC", "host": "Zr", "guest": "Tm", "share": 0.3, "nitrogen": 0}, "what": "one cell of amorphous Zr₀.₇Tm₀.₃O₁.₈₅", "formula": "Tm10Zr24O63", "method": "Quenched from the melt with the learned potential PET-MAD, which also gave the vibrations, and relaxed with its cell in r²SCAN (our DFT code). The gap with vibrations is from one snapshot, so its difference from the gap at rest is noisy. A gap is at Γ. It passes over one filled level for every 20 anions, and up to as many empty ones that are spread over fewer than ten atoms. The optical permittivity is from r²SCAN in VASP.", "check_against_measurements": {"summary": "Barriers for holes were compared with 18 photoemission values from three groups, mostly of simple oxides on GaN. A change of insulator within one group's values was 0.63 eV off, against 1.03 eV for predicting no change, but among the metal oxides alone it was hardly better than predicting no change. Barriers for electrons failed the same check (1.6 eV off, no better than no change), and oxynitrides, the interface's own dipole and the other properties are unchecked.", "properties": {"barrier for holes": {"bar": "missed, with an error in a change of 0.63 eV, where 0.5 was allowed and predicting no change gives 1.03", "least_change_taken_as_resolved": "0.65 eV"}}, "failed": {"barrier for electrons": "an error in a change of 1.63 eV, against a bar of 0.50 and 1.60 for predicting no change"}}, "known_limit": "Against 12 measured cases on GaN and SiC, ten of this method's conduction edges were within about 0.8 eV, as often high as low. MgO's was about 3 eV too low, and that of an oxide of Al and Ti 1.5 eV too high. So a change in the barrier for electrons between insulators was no better than predicting none. Where our DFT code holds a lanthanide's 4f shell in the core, it uses pslibrary's PAW files with an added f projector. That projector was set by agreement with VASP, so a repeat in VASP isn't wholly independent.", "caveats": ["The learned potential treated Tm as Lu. DFT has Tm with its 4f shell in the core, so the edges leave out any 4f levels.", "By our own rule, a cell is partly crystallised if its cations' strongest Bragg peak is over half a perfect crystal's. Glassy ones have 0.15 to 0.4 of it, and some lie between.", "The hybrid's gaps of these glasses can miss those of real films by about 2 eV either way. Silica's is 9.9 eV against a measured 8.9 (Afanas'ev and Stesmans, 2000), and MgO's barriers on GaN are 2.3 eV for holes and 0.1 for electrons, against a measured 1.2 and 2.8 (Supardan and colleagues, 2019)."], "quench_ps": 14.1, "partly_crystallised": false, "density_g_cm3": 6.213, "optical_permittivity_zz": 4.222, "gap_ev": {"r2scan": 4.263, "hse06": 5.325, "dielectric_dependent_pbe0": 5.967, "dielectric_dependent_pbe0_with_vibrations": 5.62}, "cations": {"Tm": {"anions_around": 6.6, "median_bond_angstrom": 2.255}, "Zr": {"anions_around": 6.292, "median_bond_angstrom": 2.118}}, "largest_force_left_ev_angstrom": 0.024, "structure_from_learned_potential": {"lattice_angstrom": [[10.954, 0.0, 0.0], [0.0, 10.954, 0.0], [0.0, 0.0, 10.954]], "sites_fractional": [["Tm", 0.0456, 0.3583, 0.2199], ["O", 0.8523, 0.37, 0.5526], ["O", 0.6344, 0.1043, 0.5718], ["O", 0.1777, 0.9706, 0.719], ["Zr", 0.8509, 0.4723, 0.3978], ["Zr", 0.0427, 0.1422, 0.9969], ["Zr", 0.2354, 0.5826, 0.996], ["Zr", 0.026, 0.6622, 0.2312], ["O", 0.5644, 0.7613, 0.9501], ["O", 0.8819, 0.2931, 0.3226], ["O", 0.4004, 0.1062, 0.6391], ["Zr", 0.7499, 0.0086, 0.7126], ["O", 0.6672, 0.1575, 0.3058], ["O", 0.9067, 0.4253, 0.7742], ["O", 0.4058, 0.3731, 0.6642], ["Zr", 0.8027, 0.1798, 0.172], ["Zr", 0.4094, 0.8354, 0.0283], ["O", 0.0884, 0.8386, 0.2109], ["Tm", 0.6696, 0.716, 0.371], ["O", 0.8848, 0.7547, 0.307], ["O", 0.2054, 0.6728, 0.3247], ["O", 0.0679, 0.7274, 0.8105], ["O", 0.623, 0.8801, 0.67], ["O", 0.8633, 0.7366, 0.9979], ["Zr", 0.2318, 0.8624, 0.3355], ["Tm", 0.5519, 0.1014, 0.9632], ["O", 0.5747, 0.3619, 0.4957], ["O", 0.4319, 0.1995, 0.3594], ["Zr", 0.006, 0.2839, 0.6741], ["Tm", 0.5189, 0.7416, 0.7627], ["Tm", 0.7911, 0.1821, 0.4702], ["O", 0.3905, 0.9768, 0.9059], ["O", 0.6832, 0.4953, 0.3201], ["O", 0.4473, 0.4198, 0.1992], ["Tm", 0.7918, 0.3006, 0.8913], ["Tm", 0.4949, 0.0274, 0.2672], ["O", 0.213, 0.4682, 0.1554], ["Zr", 0.4583, 0.5072, 0.5461], ["O", 0.8935, 0.5188, 0.1988], ["O", 0.1213, 0.5006, 0.8682], ["Zr", 0.9466, 0.5728, 0.8936], ["O", 0.7864, 0.9609, 0.1737], ["O", 0.3041, 0.5922, 0.6553], ["O", 0.0331, 0.5147, 0.3689], ["O", 0.5815, 0.5946, 0.6573], ["Zr", 0.2198, 0.7902, 0.7131], ["Zr", 0.9417, 0.9397, 0.274], ["O", 0.3521, 0.9822, 0.4215], ["O", 0.7863, 0.6076, 0.5064], ["O", 0.8786, 0.012, 0.4285], ["O", 0.321, 0.7275, 0.8813], ["O", 0.4631, 0.1843, 0.1186], ["Zr", 0.5622, 0.3172, 0.3062], ["O", 0.0641, 0.628, 0.0537], ["Zr", 0.5448, 0.2449, 0.6829], ["Zr", 0.2971, 0.1035, 0.7977], ["O", 0.5804, 0.8936, 0.3984], ["O", 0.1515, 0.7815, 0.5402], ["O", 0.666, 0.3742, 0.7466], ["O", 0.6634, 0.1468, 0.8002], ["O", 0.5557, 0.9459, 0.0922], ["O", 0.3573, 0.6714, 0.1158], ["O", 0.4852, 0.63, 0.3923], ["O", 0.1838, 0.2501, 0.7557], ["O", 0.7362, 0.1533, 0.0126], ["Zr", 0.2506, 0.4218, 0.7558], ["O", 0.9591, 0.2007, 0.8438], ["Tm", 0.0295, 0.002, 0.5663], ["Tm", 0.2453, 0.1598, 0.4093], ["O", 0.6641, 0.6951, 0.1733], ["Zr", 0.7633, 0.5175, 0.6718], ["O", 0.3423, 0.9089, 0.1938], ["Zr", 0.3228, 0.2993, 0.0934], ["O", 0.1112, 0.4361, 0.6278], ["O", 0.7598, 0.929, 0.8871], ["O", 0.8333, 0.6526, 0.7708], ["Zr", 0.7132, 0.8364, 0.0519], ["O", 0.4412, 0.215, 0.8452], ["O", 0.2218, 0.1775, 0.9834], ["Zr", 0.9383, 0.8503, 0.8631], ["O", 0.3093, 0.47, 0.4287], ["O", 0.3928, 0.8356, 0.6481], ["O", 0.9075, 0.9094, 0.6923], ["O", 0.9778, 0.0981, 0.1741], ["O", 0.9421, 0.2959, 0.0661], ["O", 0.1165, 0.9962, 0.3818], ["Tm", 0.163, 0.5787, 0.5066], ["O", 0.683, 0.3405, 0.1489], ["O", 0.096, 0.1877, 0.5358], ["Zr", 0.7251, 0.5192, 0.1323], ["O", 0.0343, 0.9684, 0.9543], ["O", 0.3295, 0.429, 0.9428], ["Zr", 0.3571, 0.5636, 0.2714], ["O", 0.8798, 0.1367, 0.6356], ["O", 0.203, 0.2424, 0.2341], ["Zr", 0.4942, 0.9611, 0.5526], ["O", 0.7894, 0.4883, 0.9652]]}, "structure_after_r2scan": {"lattice_angstrom": [[10.805, -0.048, -0.006], [-0.048, 10.77, 0.14], [-0.006, 0.14, 11.226]], "sites_fractional": [["Tm", 0.0381, 0.3336, 0.1982], ["O", 0.8689, 0.3638, 0.5516], ["O", 0.6451, 0.1131, 0.5673], ["O", 0.1375, 0.9378, 0.7459], ["Zr", 0.8637, 0.4673, 0.3969], ["Zr", 0.0356, 0.1586, 0.9734], ["Zr", 0.2442, 0.5681, 0.001], ["Zr", 0.0417, 0.6528, 0.2288], ["O", 0.5659, 0.7684, 0.9362], ["O", 0.8753, 0.2891, 0.317], ["O", 0.4033, 0.1261, 0.5917], ["Zr", 0.7578, 0.0245, 0.7217], ["O", 0.6627, 0.1577, 0.3024], ["O", 0.9138, 0.4143, 0.7776], ["O", 0.4062, 0.3995, 0.6767], ["Zr", 0.788, 0.1761, 0.1564], ["Zr", 0.4059, 0.8366, 0.0167], ["O", 0.0952, 0.8373, 0.196], ["Tm", 0.6895, 0.721, 0.3609], ["O", 0.8944, 0.7488, 0.292], ["O", 0.2132, 0.6862, 0.3419], ["O", 0.0712, 0.7166, 0.8332], ["O", 0.6178, 0.8964, 0.6782], ["O", 0.8682, 0.7423, 0.9885], ["Zr", 0.2415, 0.8713, 0.3093], ["Tm", 0.5125, 0.1098, 0.9466], ["O", 0.5696, 0.3666, 0.4987], ["O", 0.4254, 0.2152, 0.3244], ["Zr", 0.0015, 0.2707, 0.6843], ["Tm", 0.5066, 0.7474, 0.7574], ["Tm", 0.8023, 0.1627, 0.4543], ["O", 0.3657, 0.9733, 0.8942], ["O", 0.6932, 0.5043, 0.3198], ["O", 0.4559, 0.4331, 0.212], ["Tm", 0.7693, 0.3048, 0.8891], ["Tm", 0.5003, 0.0342, 0.2476], ["O", 0.2167, 0.4789, 0.1778], ["Zr", 0.4638, 0.5297, 0.5487], ["O", 0.9064, 0.5085, 0.2008], ["O", 0.1386, 0.4878, 0.868], ["Zr", 0.9553, 0.5671, 0.8929], ["O", 0.7856, 0.9656, 0.1653], ["O", 0.3335, 0.6376, 0.6363], ["O", 0.0413, 0.5192, 0.3783], ["O", 0.5964, 0.6144, 0.6514], ["Zr", 0.2146, 0.7681, 0.7225], ["Zr", 0.9507, 0.9429, 0.2578], ["O", 0.3705, 0.9785, 0.403], ["O", 0.7998, 0.6075, 0.5002], ["O", 0.8845, 0.9907, 0.4158], ["O", 0.3277, 0.7116, 0.8806], ["O", 0.4348, 0.1733, 0.1026], ["Zr", 0.5769, 0.3331, 0.3135], ["O", 0.0658, 0.6099, 0.0534], ["Zr", 0.5384, 0.2589, 0.6676], ["Zr", 0.2835, 0.0639, 0.7343], ["O", 0.5982, 0.8995, 0.3985], ["O", 0.1154, 0.7565, 0.5732], ["O", 0.6633, 0.3842, 0.736], ["O", 0.6366, 0.1548, 0.7932], ["O", 0.5525, 0.95, 0.0733], ["O", 0.3509, 0.6811, 0.1199], ["O", 0.4966, 0.6428, 0.3914], ["O", 0.1502, 0.2104, 0.816], ["O", 0.6929, 0.1642, 0.0125], ["Zr", 0.2676, 0.3656, 0.8008], ["O", 0.9078, 0.1736, 0.8283], ["Tm", 0.0285, 0.961, 0.5644], ["Tm", 0.263, 0.149, 0.4357], ["O", 0.6694, 0.7005, 0.1654], ["Zr", 0.7734, 0.5246, 0.6647], ["O", 0.3434, 0.9247, 0.1727], ["Zr", 0.3187, 0.2971, 0.1637], ["O", 0.1422, 0.3982, 0.6442], ["O", 0.7729, 0.9447, 0.8885], ["O", 0.8487, 0.6476, 0.7649], ["Zr", 0.7145, 0.8425, 0.0375], ["O", 0.3954, 0.207, 0.8071], ["O", 0.1647, 0.2569, 0.0607], ["Zr", 0.9547, 0.8607, 0.8634], ["O", 0.319, 0.479, 0.4359], ["O", 0.37, 0.8906, 0.6661], ["O", 0.8941, 0.9, 0.695], ["O", 0.9757, 0.1157, 0.1732], ["O", 0.9111, 0.2889, 0.0414], ["O", 0.124, 0.9895, 0.3811], ["Tm", 0.1656, 0.5632, 0.5211], ["O", 0.6803, 0.3485, 0.1545], ["O", 0.1519, 0.1268, 0.5957], ["Zr", 0.7368, 0.5255, 0.1308], ["O", 0.036, 0.9779, 0.9713], ["O", 0.3452, 0.4189, 0.9621], ["Zr", 0.3615, 0.5768, 0.2795], ["O", 0.9017, 0.1232, 0.612], ["O", 0.1894, 0.2555, 0.294], ["Zr", 0.5135, 0.9701, 0.5411], ["O", 0.7857, 0.4953, 0.9636]]}, "run_times": ["r²SCAN and HSE06 on the channel's crystal in our DFT code (8 atoms): 8 s on 16 vCPUs (Intel Xeon).", "melt, quench and vibrations of the glass with PET-MAD, 6 runs (97 atoms): 1,408 to 1,802 s each on 4 vCPUs (AMD EPYC).", "r²SCAN relaxation of the glass in our DFT code, 6 runs (97 atoms): 163 to 649 s each on 16 vCPUs (Intel Xeon).", "levels of the glass in our DFT code, once with HSE06 and twice with dielectric-dependent PBE0, 6 runs (97 atoms): 340 to 589 s each on 16 vCPUs (Intel Xeon).", "melt and quench of the insulator on the channel with PET-MAD, 10 runs (274 atoms): 843 to 2,779 s each on 16 vCPUs (AMD EPYC, Intel Xeon).", "r²SCAN relaxation of the stack in our DFT code, 10 runs (370 atoms): 366 to 692 s each on 16 vCPUs (Intel Xeon)."]}